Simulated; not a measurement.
{"step": "MoO2Br* → MoOBr* + O*", "face": "Mo₅Si₃(110)", "about": "Part of a network of reactions for the thermal atomic layer deposition of Mo5Si3 on itself. The slab was cut from the crystal at rev-vdW-DF2's lattice (a = 9.661, c = 4.905 Å), and is 6.8 Å thick, with its lowest 39% of atoms held and Si outermost. In rev-vdW-DF2 it had the lowest surface energy of 18 endings of 3 low-index faces that aren't polar, each in its smallest cell, at chemical potentials midway between those of the film's equilibria with its two neighbouring solids. In rev-vdW-DF2's tests of this slab with Cl, CO and an adatom, a finer k-mesh than the energies' moved an energy of adsorption by up to 0.01 eV (0.7%), a wider cell (where the site was the same) by 0.010 eV (0.5%), and more held layers by 0.11 eV (5.8%), where the percentages are of those energies' mean size.", "method": "Plane-wave PAW DFT in our DFT code. rev-vdW-DF2 made the structures and vibrations, from starts that learned potentials proposed, and r²SCAN+rVV10, optB88-vdW and RPBE are single points on those structures. optB88-vdW is close kin to rev-vdW-DF2, so their agreement shows little, and RPBE has no dispersion, so it binds large fragments too weakly. A star marks what is adsorbed. Each fragment is alone in its cell on a clean face, where a film that grows is crowded and rough. Energies are electronic, with no zero-point energy unless they say so. The slab is Mo30Si24, with its lowest 21 atoms held, in a cell of 1.01 nm² by 22.5 Å, with a dipole correction. Its k-mesh is 2×2 shifted for structures and 3×3 for energies, which are extrapolated from a Gaussian smearing of 0.2 eV. Each energy had a search for lower electronic states. rev-vdW-DF2's also tested for a magnet, and the other methods have spin only where it found one. Wavenumbers are with the slab held still, so by the reduced mass the stretch of a bond to one of its atoms is too low, by up to about half where that atom is much the lighter. Reactants and products are each at their lowest found, and apart, from runs that aren't among those timed here. Atoms count as bonded within 1.22 times the sum of their covalent radii plus 0.1 Å, and hollows of different stacking aren't told apart.", "search": "The learned potential PET-MAD began 18 scans and 40 guesses with the bonds half made, and refined the lowest, which it also tried at 24 other places. Another learned potential climbed from 32 copies of the lowest tops. A second search began from a low pose of MoO2Br* that DFT had relaxed, and DFT also tried pulling that apart. DFT tried 2 of the lowest paths, and a lower one may exist. Moves between sites and conformers are taken to be faster than the step. One calculator jumped between all these structures, which is the likely cause of any warning on its trajectory's energy.", "known_errors": ["Against 15 barriers of small molecules on Ru, Rh, Ir and NiAl, derived from measurements (three are those of functionals that match molecular beams, one of them RPBE), the mean absolute error was 0.41 eV (46% of the mean size) in rev-vdW-DF2, 0.50 (55%) in r²SCAN+rVV10, 0.35 (39%) in optB88-vdW and 0.16 (18%) in RPBE. On average rev-vdW-DF2 put the 7 from the gas 0.56 eV (77%) too low, the 5 splittings on the surface 0.29 eV (31%) too low and the 3 recombinations 0.28 eV (22%) too high. In rev-vdW-DF2, 29 differences between them of over 0.2 eV (0.87 on average) were 58% off, and 86% had the right sign. So rev-vdW-DF2 missed our pass mark (0.2 eV and 25%, with differences under 50% off and 85% right in sign). RPBE met it. Trends between faces are barely tested. No measured case had a halogen, a precursor or a large ligand, or was on Mo or a silicide.", "In all 26 whole reactions that were checked against tabulated enthalpies (of metal halides, carbonyls and RuO₄), all four methods put the way from the gaseous precursor to the film too far uphill, by a mean 1.6 to 1.9 eV a molecule (47% to 57% of the mean size). Their spread doesn't show this error, and how it's shared among the steps is unknown.", "A random 162 steps were searched again on PET-MAD alone, about three times as hard and from another seed. In rev-vdW-DF2 its top was over 0.1 eV lower (about 14% of a typical barrier) in 24, and that much higher in 11. Only 10 of the lower ones were converged saddles that lead to the products, and those were at most 0.5 eV lower.", "As a test of the program alone, VASP made r²SCAN+rVV10 single points on the same structures for 1099 steps of smaller fragments without spin. Its barriers differed from our DFT code's by a mean 0.004 eV (0.6% of their mean size), and by at most 0.03."], "outcome": "On the lowest proposed path DFT found no saddle, and its start relaxed straight to the products. The top is no stationary point: DFT relaxed it with its reacting coordinates held where PET-MAD's path was highest, and with springs on any other bond within the adsorbate that was about to part.", "top_above_the_reactants_eV": {"r²SCAN+rVV10": 0.52, "optB88-vdW": 0.41, "RPBE": 0.13}, "reaction_energy_eV": {"rev-vdW-DF2": -0.38, "r²SCAN+rVV10": -0.42, "optB88-vdW": -0.39, "RPBE": -0.35, "range": "0.07 eV, 18% of their mean size (0.04 eV without RPBE)", "signs": "agree"}, "rates": {"about": "By transition-state theory, at kT/h over the highest in free energy of the top and the two sides, with no tunnelling, diffusion or count of equivalent paths. Where two fragments meet, a constant is per site, and is to be multiplied by both coverages. The adsorbate's atoms vibrate harmonically on a rigid slab, with imaginary modes and those under 50 cm⁻¹ raised to that, which understates the entropy of what is loosely bound.", "°C": [200, 300, 400], "forward": {"rev-vdW-DF2_zero_point_change_to_the_top_eV": -0.02, "rev-vdW-DF2_prefactor_over_the_top_at_300_°C_per_s": "1.6e+13", "log10_rate_constant_per_s": {"rev-vdW-DF2": [8.7, 9.5, 10.1], "r²SCAN+rVV10": [7.9, 8.8, 9.5], "optB88-vdW": [9.0, 9.8, 10.3], "RPBE": [11.9, 12.2, 12.4], "range": [4.0, 3.4, 2.9], "range_without_RPBE": [1.1, 1.0, 0.8]}}, "backward": {"rev-vdW-DF2_zero_point_change_to_the_top_eV": -0.01, "rev-vdW-DF2_prefactor_over_the_top_at_300_°C_per_s": "1.4e+13", "log10_rate_constant_per_s": {"rev-vdW-DF2": [4.6, 6.1, 7.2], "r²SCAN+rVV10": [3.2, 5.0, 6.2], "optB88-vdW": [4.7, 6.2, 7.2], "RPBE": [8.0, 9.0, 9.6], "range": [4.8, 4.0, 3.4], "range_without_RPBE": [1.5, 1.2, 1.0]}}}, "in_rev-vdW-DF2": {"apart": {"MoO2Br*": "Mo to 3 Mo and 3 Si; Br to 2 Mo; O to 1 Si; O to 2 Mo", "MoOBr*": "Mo to 3 Mo and 3 Si; Br to 2 Mo; O to 2 Mo", "O*": "O to 2 Mo and 1 Si"}, "along_the_path": {"top": {"eV_against_the_top_on_the_structures_mesh": 0.0, "parting_Mo1–O3_Å": 3.23, "bonded": "Mo to 3 Mo and 3 Si; Br to 2 Mo; O to 2 Mo"}, "after": {"eV_against_the_top_on_the_structures_mesh": -0.6, "parting_Mo1–O3_Å": 3.85, "bonded": "Mo to 3 Mo and 3 Si; Br to 2 Mo; O to 2 Mo and 1 Si"}}, "at_the_top": {"bonds_to_the_slab_Å": {"Mo1–Si(s)": [2.49, 2.52, 2.53], "Mo1–Mo(s)": [2.96, 3.15, 3.23], "Br2–Mo(s)": [2.64, 2.73], "O3–Mo(s)": [1.9, 1.98]}, "own_bonds_Å": {"Mo1–Br2": 2.76, "Mo1–O4": 1.7}, "bader_charge_e": -1.03, "bader_charges_e": {"Mo1": 1.11, "Br2": -0.43, "O3": -0.95, "O4": -0.76}, "work_function_eV": {"clean": 4.92, "with_it": 5.4}, "d_band_centre_of_the_bonded_atoms_when_clean_eV": -0.34, "largest_move_of_a_slab_atom_Å": 0.27, "wavenumbers_cm-1": "76 91 94 125 138 151 160 183 240 378 581 926", "structure_Å": "Mo1 0.00 0.00 0.99; Br2 -2.67 0.59 1.38; O3 0.94 -3.05 0.45; O4 0.26 -0.59 2.56; Mo(s) 0.56 0.72 -2.03; Si(s) -1.11 -1.09 -1.00; Mo(s) 1.60 -1.70 -0.84; Mo(s) -2.01 1.61 -0.97; Si(s) 2.22 0.70 0.09; Si(s) 0.41 2.33 0.11; Mo(s) -3.81 -0.38 -0.90; Mo(s) -0.19 -3.77 -0.90"}}, "run_times": ["a search for a fragment's poses with the learned potential PET-MAD (58 atoms): 467 s on 16 vCPUs (AMD EPYC).", "a search for a step's saddles with the learned potential PET-MAD, 2 runs (58 atoms): 990 to 1,167 s each on 16 vCPUs (AMD EPYC, Intel Xeon).", "rev-vdW-DF2 search for a saddle and its ends in our DFT code, with the learned potential PET-MAD choosing the steps, 4 runs (58 atoms): 394 to 2,197 s each on 16 vCPUs (AMD EPYC, Intel Xeon).", "rev-vdW-DF2 relaxation of a slab in our DFT code (54 atoms): 20 s on 16 vCPUs (AMD EPYC).", "rev-vdW-DF2 single point on a slab in our DFT code, with a search for lower electronic states, 3 runs (54 to 58 atoms): 14 to 264 s each on 16 vCPUs (AMD EPYC, Intel Xeon).", "r²SCAN+rVV10 single point on a slab in our DFT code, with a search for lower electronic states, 2 runs (54 to 58 atoms): 61 to 105 s each on 16 vCPUs (AMD EPYC, Intel Xeon).", "optB88-vdW single point on a slab in our DFT code, with a search for lower electronic states, 2 runs (54 to 58 atoms): 19 to 58 s each on 16 vCPUs (AMD EPYC, Intel Xeon).", "RPBE single point on a slab in our DFT code, with a search for lower electronic states, 2 runs (54 to 58 atoms): 16 to 21 s each on 16 vCPUs (AMD EPYC).", "searches for saddles and their ends with a learned potential, and not DFT (58 atoms): 33 s on one shared H100.", "rev-vdW-DF2 force constants of an adsorbate by finite differences in our DFT code (58 atoms): 215 s on 16 vCPUs (AMD EPYC)."]}